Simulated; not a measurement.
{"formula": "C14H18Cl4MoN2", "space_group": "C2/m", "property": "orbital make-up of the electronic states", "method": {"name": "r²SCAN+rVV10, with Löwdin's projections of the states", "program": "our DFT code", "known_error": "In our tests on 61 crystals, our DFT code and VASP agreed within 0.05 eV on a centre and 1 point on a share nine times in ten, but another choice of orbitals often changes a share by 10 to 60% of itself, and typically moves a centre by 0.1 eV, or by 0.3 for an early metal's d and 0.7 for a metal's p."}, "notes": ["Our DFT code projects the states on free atoms' orbitals, made orthogonal by Löwdin's method, and our own script averages over energy, so counts and shares are approximate.", "A shell's centre is the mean energy of the middle 80% of its filled states, over all its element's atoms, and its marks are the means around their 10% and 90% points. Its count includes its share of the bonds, so a formally empty shell has one too.", "Energies are from the valence-band top, and states are counted down to −12 eV. A shell may have gaps between its marks, so its centre is a mean and needn't be a level. Weight in a distant band can pull a mark far out, and the centre too.", "The shares of the highest filled and the lowest empty state are means over any states that are degenerate with them. Those within 0.3 eV can differ, since a flatter band nearby can outweigh that state.", "The rest of the states lies in shells that aren't named, such as most elements' outer s, or in no orbital, as between the atoms. Most metals' empty p shells aren't projected on, so their neighbours' counts and shares take in part of that weight.", "The remaining notes are on the crystal's structure and ground state.", "Without a U, the gap in r²SCAN+rVV10 of a compound with moments on an open d shell can be several times too narrow.", "r²SCAN+rVV10 can choose the wrong magnetic order, or give one to a crystal that really has none."], "caution": "Some of these results are doubtful; see the notes after them.", "structure": {"cell": {"a": 16.191, "b": 7.256, "c": 7.031, "beta": 98.05}, "sites": [["N", "4i", 0.1202, 0, 0.1864], ["H", "4i", 0.0645, 0, 0.4338], ["H", "4i", 0.1884, 0, 0.9595], ["H", "4i", 0.1949, 0, 0.6542], ["H", "4i", 0.3258, 0, 0.1627], ["H", "4i", 0.4145, 0, 0.8509], ["H", "8j", 0.1081, 0.3808, 0.4827], ["H", "8j", 0.1805, 0.3779, 0.1864], ["Mo", "2a", 0, 0, 0], ["C", "4i", 0.1235, 0, 0.3783], ["C", "4i", 0.1931, 0, 0.1144], ["C", "4i", 0.1978, 0, 0.5016], ["C", "4i", 0.2694, 0, 0.2291], ["C", "4i", 0.2737, 0, 0.4295], ["C", "4i", 0.3519, 0, 0.7704], ["C", "4i", 0.3562, 0, 0.5561], ["Cl", "8j", 0.0482, 0.2283, 0.8053]], "relaxed_in": "r²SCAN+rVV10", "starting_structure": "a measured one from the Crystallography Open Database"}, "values": {"filled_shells": {"N 2p": {"electrons_per_atom": 3.6, "centre_eV": -5.41, "lower_mark_eV": -10.4, "upper_mark_eV": -2.1}, "H 1s": {"electrons_per_atom": 0.7, "centre_eV": -5.69, "lower_mark_eV": -10.7, "upper_mark_eV": -2.9}, "Mo 4d": {"electrons_per_atom": 4.1, "centre_eV": -2.91, "lower_mark_eV": -5.2, "upper_mark_eV": -0.1}, "C 2p": {"electrons_per_atom": 2.9, "centre_eV": -5.11, "lower_mark_eV": -9.7, "upper_mark_eV": -1.9}, "Cl 3p": {"electrons_per_atom": 5.4, "centre_eV": -2.66, "lower_mark_eV": -4.4, "upper_mark_eV": -1.5}}, "shares_within_0.3_eV_of_the_valence_band_top_percent": {"Mo 4d": 58, "Cl 3p": 33, "C 2p": 6, "H 1s": 1, "the rest": 2}, "shares_within_0.3_eV_of_the_conduction_band_bottom_percent": {"Mo 4d": 65, "Cl 3p": 32, "H 1s": 1, "C 2p": 1, "the rest": 2}, "shares_of_the_highest_filled_state_percent": {"Mo 4d": 56, "Cl 3p": 26, "C 2p": 14, "N 2p": 2, "H 1s": 1, "the rest": 2}, "shares_of_the_lowest_empty_state_percent": {"Mo 4d": 65, "Cl 3p": 30, "H 1s": 1, "C 2p": 1, "the rest": 3}, "other_spins_edge_below_the_valence_band_top_eV": 1.32, "other_spins_edge_above_the_conduction_band_bottom_eV": 0.82, "top_and_bottom_have_opposite_spins": false}, "ground_state": {"method": "r²SCAN+rVV10", "program": "our DFT code", "energy_above_hull_meV_per_atom": 139, "magnetic_order": "ferromagnetic", "kind_of_order_is_decided_in_this_method": false}, "notes_on_the_results": {"notes": ["What a shell has below the lowest energy that is counted, as in the 2s bands of N, O and F, is left out, so its count can be short. That limit may run through a band here, so the marks and centres of N 2p and H 1s may depend on it.", "The remaining notes are on the crystal's structure and ground state.", "Its volume ends 7% smaller than in the measured structure from which it began. The calculation leaves out thermal and zero-point expansion.", "The magnetic order is undecided, since the lowest states are too close to rank with confidence. The spins lie 7.0 Å or more apart and hardly couple, so they would be paramagnetic at all but the lowest temperatures.", "The gap depends on the order: in r²SCAN+rVV10 and on the same k-points, another state, with opposed spins and no net moment, has a gap that is 0.06 eV wider."]}, "run_times": {"this_property": ["Our DFT code, r²SCAN+rVV10 single point with density of states (39 atoms, 5×5×5 k-mesh, 648-point k-mesh for the density of states, spin-polarised): 2.2 min on 16 vCPUs (AMD EPYC)."]}}